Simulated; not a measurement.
{"formula": "Ni8Ge", "space_group": "I4/mmm", "property": "surface energy and work function", "of": {"face": "(3 0 1)", "termination": "Ni8Ge, with Ni8Ge at 2.02 Å beneath it as cut"}, "method": {"name": "r²SCAN on a slab", "program": "dft", "known_error": "In our r²SCAN tests on four faces of Fe and Ni, work functions were 0.25 to 1.0 eV too low, and Fe's mean surface energy matched measurement; other magnets' are untested."}, "notes": ["The slab was started in the crystal's magnetic order, and no other was tried at the face.", "The surface stress is rough: in our test on one face of a metal, it went from 0.8 to 1.9 N/m with the mesh and the thickness.", "The moments are sizes, for each element's outermost atoms, however deep those lie. Each is within a sphere whose radius is about 0.4 of its atom's shortest bond, so a change in that bond at the face changes the value by that alone.", "The cut breaks 43.9 Ni–Ni (2.44 to 2.49 Å) and 12.5 Ni–Ge (2.49 Å) bonds per nm², for the two new faces together.", "The slab is bare and stoichiometric. A learned potential (PET-OMat) chose its cut and starting positions, from which r²SCAN relaxed it. A reconstruction may have been missed, and no other thickness was tried.", "The remaining notes are on the crystal's structure and ground state.", "r²SCAN can give a metal moments that are too large, or that the real one lacks, and can choose the wrong order."], "structure": {"cell": {"a": 7.414, "c": 3.525}, "sites": [["Ni", "8h", 0.3329, 0.3329, 0], ["Ni", "8i", 0.3353, 0, 0], ["Ge", "2a", 0, 0, 0]], "relaxed_in": "r²SCAN", "starting_structure": "a calculated one from the Alexandria database", "slab": {"atoms": 54, "thickness_A": 12.1, "surface_cell": {"a": 7.41, "b": 7.45, "gamma": 60.1}}}, "values": {"surface_energy_J_per_m2": 1.92, "work_function_eV": 4.91, "tensile_surface_stress_averaged_over_directions_N_per_m": 2.5, "outer_atoms_move_out_from_slab_middle_A": {"Ni": -0.04, "Ge": 0.09}, "moment_within_spheres_of_topmost_atoms_μB": {"Ni": {"least": 0.56, "greatest": 0.87}}, "their_moment_within_spheres_in_the_crystal_μB": {"Ni": 0.57}}, "ground_state": {"method": "r²SCAN", "program": "dft", "energy_above_hull_meV_per_atom": 35, "magnetic_order": "ferromagnetic"}, "run_times": {"this_property": ["The learned potential PET-OMat, first guess at the structure, which DFT may not use (9 atoms): 9 s on 4 vCPUs (Intel Xeon).", "The learned potential PET-OMat, screening and relaxations of candidate slabs, 3 runs (at most 96 atoms): from 43 s (1 face) to 2.4 min (13 faces) on 16 vCPUs, summing to 4.0 min.", "r²SCAN relaxation in a fixed cell, 4 runs (spin-polarised, cell with vacuum): from 62 s (27 atoms, 55 k-points, 5 steps) to 3.0 min (54 atoms, 30 k-points, 5 steps) on 16 vCPUs, summing to 8.9 min.", "r²SCAN single point, 8 runs (spin-polarised): from 39 s (9 atoms, 3,328 k-points) to 3.5 min (18 atoms, 1,152 k-points) on 16 vCPUs, summing to 14 min.", "Together these used 7.3 vCPU-hours.", "These runs were for 4 cuts of its faces together."]}}